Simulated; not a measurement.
{"formula": "Cs5Sb2Br12", "space_group": "C2/m", "property": "orbital make-up of the electronic states", "method": {"name": "r²SCAN+rVV10, with Löwdin's projections of the states", "program": "our DFT code", "known_error": "In our tests on 61 crystals, our DFT code and VASP agreed within 0.05 eV on a centre and 1 point on a share nine times in ten, but another choice of orbitals often changes a share by 10 to 60% of itself, and typically moves a centre by 0.1 eV, or by 0.3 for an early metal's d and 0.7 for a metal's p."}, "notes": ["Our DFT code projects the states on free atoms' orbitals, made orthogonal by Löwdin's method, and our own script averages over energy, so counts and shares are approximate.", "A shell's centre is the mean energy of the middle 80% of its filled states, over all its element's atoms, and its marks are the means around their 10% and 90% points. Its count includes its share of the bonds, so a formally empty shell has one too.", "Energies are from the Fermi level, and states are counted down to −17 eV. A shell may have gaps between its marks, so its centre is a mean and needn't be a level. Weight in a distant band can pull a mark far out, and the centre too.", "Densities of states are of both spins, and are converged to about 5%, except beside narrow peaks and in dips. Those at the Fermi level are averaged over about 0.1 eV, so beside a steep edge they take in its tail.", "The empty d shell of Cs isn't projected on, though those of Ca, Sr and Ba are. So the other atoms' figures take in part of that weight, and can read up to about a fifth higher than they would beside one of those three.", "The rest of the states lies in shells that aren't named, such as most elements' outer s, or in no orbital, as between the atoms. Most metals' empty p shells aren't projected on, so their neighbours' counts and shares take in part of that weight.", "These states are calculated without spin–orbit coupling, which would split Br 4p, Cs 5p and Sb 5p.", "The remaining notes are on the crystal's structure and ground state.", "Without a U, r²SCAN+rVV10 can turn an insulating oxide or halide with moments into a metal.", "r²SCAN+rVV10 can give a metal moments that are too large, or that the real one lacks, and can choose the wrong order."], "caution": "The crystal's structure or ground state is in some doubt; see the notes after the results.", "values": {"filled_shells": {"Cs 5p": {"electrons_per_atom": 6.0, "centre_eV": -7.74, "lower_mark_eV": -7.9, "upper_mark_eV": -7.6}, "Sb 5s": {"electrons_per_atom": 1.8, "centre_eV": -8.16, "lower_mark_eV": -12.5, "upper_mark_eV": -0.3}, "Sb 5p": {"electrons_per_atom": 2.2, "centre_eV": null, "lower_mark_eV": null, "upper_mark_eV": -3.8}, "Br 4p": {"electrons_per_atom": 5.5, "centre_eV": -2.11, "lower_mark_eV": -3.8, "upper_mark_eV": -1.3}}, "states_at_the_fermi_level_per_eV_per_atom": 0.34, "mean_states_per_eV_per_atom_in_ranges_from_the_fermi_level": {"−1.5 to 0 eV": 0.44, "−0.3 to 0 eV": 0.35, "0 to 0.3 eV": 0.18, "0 to 1.5 eV": 0.035}, "shares_at_the_fermi_level_percent": {"Br 4p": 77, "Sb 5s": 22, "the rest": 1}, "states_at_the_fermi_level_per_eV_per_atom_of_its_element": {"Sb 5s": 0.7, "Sb 5p": 0.012, "Br 4p": 0.41}}, "structure": {"cell": {"a": 21.936, "b": 7.714, "c": 10.751, "beta": 91.77}, "sites": [["Cs", "2a", 0, 0, 0], ["Cs", "4i", 0.3263, 0, 0.9905], ["Cs", "4i", 0.3303, 0, 0.5178], ["Sb", "4i", 0.1602, 0, 0.2486], ["Br", "4i", 0.1613, 0, 0.9861], ["Br", "4i", 0.1594, 0, 0.4989], ["Br", "8j", 0.0747, 0.2631, 0.236], ["Br", "8j", 0.248, 0.2561, 0.7476]], "relaxed_in": "r²SCAN+rVV10", "starting_structure": "a calculated one from the Alexandria database"}, "ground_state": {"method": "r²SCAN+rVV10", "program": "our DFT code", "energy_above_hull_meV_per_atom": 78, "magnetic_order": "ferromagnetic", "kind_of_order_is_decided_in_this_method": false}, "notes_on_the_results": {"notes": ["Part of Sb 5p lies far down, among the s bands, which pull its lower mark down to −14.3 eV, and can pull its centre too, which comes out at −5.03 eV, so neither is given as a value.", "Within 1.5 eV of the Fermi level the density of states, per eV and atom and averaged over about 0.1 eV, is highest (2.22) at the lower end of that range. Within 1.5 eV of the Fermi level it is lowest (0.000) at the upper end of that range.", "The remaining notes are on the crystal's structure and ground state.", "The magnetic order is undecided, since the lowest states are too close to rank with confidence.", "By the formula's charges, its Sb has a partly filled s shell, so in the real crystal those ions may split into two valences, and have no moments. In our tests the lowest forms of BaBiO₃, SrBiO₃ and BiO₂ had two Bi sites and no moments."]}, "run_times": {"this_property": ["Our DFT code, r²SCAN+rVV10 single point with density of states (19 atoms, 100 k-points, 486-point k-mesh for the density of states, spin-polarised): 12 min on 16 vCPUs (Intel Xeon)."]}}